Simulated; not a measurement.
{"formula": "EuSi", "space_group": "Cmcm", "property": "optical response and colour of a metal", "method": {"name": "r²SCAN", "program": "dft", "known_error": "In our tests on 21 metals, its reflectance near 633 nm missed the measured one by 4 percentage points in the median, but by 19 to 28 in copper, TiN and AuAl₂, and in an earlier test by 38 in VN."}, "notes": ["The spectrum is that of independent particles, without local fields or spin–orbit coupling. The free electrons' damping isn't calculated, but taken as 0.1 eV. The transitions between bands are smeared by 0.1 eV, and their lifetimes, which would smooth peaks and dips, are left out.", "A reflectance is a flat surface's at normal incidence, and the colour is that of its mirror reflection in daylight. They and ε are means over polarisations. The film is free-standing and has that mean ε, and the sunlight is AM1.5G. The sphere is far smaller than the wavelength, and a value for a range is a mean over photon energy.", "These are the figures of the magnetic order that is given, and can change much with that order. The plasma energy and colour can be far off if the moments are false. r²SCAN misplaces the f levels of Eu, so the transitions from or to them are unreliable.", "The lowest plasmon is taken as the first energy at which ε₁ rises through zero with an ε₂ under 2, or under 5 if that zero is sharp. The strongest peak of energy loss can lie far higher. Over 8 eV ε₁ often grazes zero, so the plasmon can be many eV wide, and another zero could have counted. Its energy hasn't been tested against measurement.", "The remaining notes are on the crystal's structure and ground state.", "r²SCAN puts Eu's filled 4f levels too high, which narrows the gap of a compound of divalent Eu or closes it, and its volume can be 5% too small.", "r²SCAN can choose the wrong magnetic order in a metal."], "values": {"unscreened_plasma_energy_of_free_electrons_eV": 2.39, "least_unscreened_plasma_energy_over_polarisations_eV": 1.66, "polarisation_of_plasmon_and_onset": "along c", "lowest_plasmon_eV": 13.08, "interband_onset_eV": null, "reflectance_percent": {"450 nm": 37, "550 nm": 39, "633 nm": 35, "650 nm": 35}, "permittivity_at_633_nm": {"ε1": 9.6, "ε2": 9.5}, "interband_ε2": {"0.5 eV": 22, "0.75 eV": 17, "1 eV": 13, "1.25 eV": 11, "1.5 eV": 8.4, "2 eV": 9.8, "3 eV": 11, "5 eV": 8.4}, "colour_CIELAB": {"L*": 68, "a*": -4, "b*": 1, "C*": 4}, "sunlight_absorbed_by_an_opaque_piece_percent": 61, "daylight_through_a_10_nm_film_percent": 36, "width_of_hyperbolic_range_eV": 0.0, "absorption_of_a_small_sphere_in_water_um2_per_um3": {"400 to 700 nm": 12, "700 to 1350 nm": 7.5}, "mean_interband_ε2_from_800_to_2500_nm": 14}, "structure": {"cell": {"a": 4.577, "b": 11.075, "c": 3.937}, "sites": [["Eu", "4c", 0, 0.1419, 0.25], ["Si", "4c", 0, 0.4345, 0.25]], "relaxed_in": "r²SCAN", "starting_structure": "a calculated one from the Materials Project"}, "ground_state": {"method": "r²SCAN", "program": "dft", "energy_above_hull_meV_per_atom": 0, "magnetic_order": "ferromagnetic"}, "notes_on_the_results": {"notes": ["The free electrons' plasma energy is 2.39 eV (2.1 along a, 1.7 along b and 3.1 along c). The plasmon is given for light polarised along c, where the crystal conducts best. That polarisation's ε₁ first rises through zero at 0.91 eV, but with an ε₂ of 17 that is too damped to count as a plasmon. The lowest zero that is sharp, or has little loss, is the plasmon at 13.08 eV.", "Up to 8 eV, the mean ε₂ of the transitions between bands has a local peak of 13 at 3.6 eV. For light polarised along c, the ε₂ of the transitions between bands is already over 1 at 0.3 eV, the lowest energy that is looked at, so no onset is given. A clear window, in which it stays under 1 just above the plasmon, is looked for only where the plasmon lies under 5 eV.", "At 633 nm, by axis, ε is 9.1 + 6.6i along a, 8.8 + 6.2i along b and 11 + 16i along c. Depending on the polarisation, it reflects 32% along a, 30% along b and 44% along c, a contrast of 14 points.", "Between 0.5 and 5 eV, a small sphere of it in water absorbs with its most prominent peak at 1.36 eV, where its cross-section for each volume is 8.7 μm² per μm³ and ε is 3.7 + 9.3i for the polarisation that absorbs most. By 5 eV that cross-section has risen further, to 59. The sphere's plasmon needs ε₁ near −3.5 and a small ε₂.", "From 3.67 eV to 5.10 eV, ε₁ is negative for one polarisation and positive for another, and that is the widest of several such stretches. But to count as hyperbolic it has to be larger in size than ε₂ in both, and no such range is 0.05 eV wide. Within that stretch it comes nearest at 4.08 eV, where ε is 3.0 + 11i along a, 1.4 + 13i along b and −3.3 + 11i along c."]}, "run_times": {"this_property": ["r²SCAN single point with independent-particle optics (4 atoms, 2,160 k-points, 53 empty bands, spin-polarised): 4.6 min on 16 vCPUs (AMD EPYC)."]}}